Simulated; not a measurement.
{"formula": "BiAuS2", "space_group": "P1", "property": "orbital make-up of the electronic states", "method": {"name": "r²SCAN+rVV10, with Löwdin's projections of the states", "program": "our DFT code", "known_error": "In our tests on 61 crystals, our DFT code and VASP agreed within 0.05 eV on a centre and 1 point on a share nine times in ten, but another choice of orbitals often changes a share by 10 to 60% of itself, and typically moves a centre by 0.1 eV, or by 0.3 for an early metal's d and 0.7 for a metal's p."}, "notes": ["Our DFT code projects the states on free atoms' orbitals, made orthogonal by Löwdin's method, and our own script averages over energy, so counts and shares are approximate.", "A shell's centre is the mean energy of the middle 80% of its filled states, over all its element's atoms, and its marks are the means around their 10% and 90% points. Its count includes its share of the bonds, so a formally empty shell has one too.", "Energies are from the valence-band top, and states are counted down to −12 eV, or −17 for Bi 6s, Bi 6p and S 3p. A shell may have gaps between its marks, so its centre is a mean and needn't be a level. Weight in a distant band can pull a mark far out, and the centre too.", "The shares of the highest filled and the lowest empty state are means over any states that are degenerate with them. Those within 0.3 eV can differ, since a flatter band nearby can outweigh that state.", "The rest of the states lies in shells that aren't named, such as most elements' outer s, or in no orbital, as between the atoms. Most metals' empty p shells aren't projected on, so their neighbours' counts and shares take in part of that weight.", "These states are calculated without spin–orbit coupling, which would split Au 5d and Bi 6p, and could mix or swap the make-up of the band edges.", "The remaining notes are on the crystal's structure and ground state.", "The ground state's two gaps alone don't show whether spin–orbit coupling has inverted the bands.", "Without spin–orbit coupling, the gap in r²SCAN+rVV10 of a compound of Pb, Bi or Po can be far wider than the real one, as it is in PbTe and Bi₂Te₃.", "With spin–orbit coupling a gap in r²SCAN+rVV10 is usually too narrow, unless the bands are inverted, so it needn't be nearer the real one than the gap without."], "caution": "The crystal's structure or ground state is in some doubt; see the notes after the results.", "structure": {"cell": {"a": 4.075, "b": 6.488, "c": 8.155, "alpha": 81.27, "beta": 76.55, "gamma": 88.7}, "sites": [["Bi", "1a", 0, 0, 0], ["Bi", "1a", 0.2358, 0.8245, 0.4938], ["Au", "1a", 0.4454, 0.6381, 0.832], ["Au", "1a", 0.8789, 0.5238, 0.1476], ["S", "1a", 0.399, 0.0976, 0.2182], ["S", "1a", 0.6474, 0.9846, 0.7462], ["S", "1a", 0.7786, 0.5762, 0.4246], ["S", "1a", 0.9816, 0.4106, 0.8818]], "relaxed_in": "r²SCAN+rVV10", "starting_structure": "a calculated one from the Alexandria database"}, "values": {"filled_shells": {"Bi 6s": {"electrons_per_atom": 2.0, "centre_eV": -10.53, "lower_mark_eV": -14.1, "upper_mark_eV": -3.6}, "Bi 6p": {"electrons_per_atom": 2.3, "centre_eV": null, "lower_mark_eV": null, "upper_mark_eV": -1.7}, "Au 5d": {"electrons_per_atom": 9.5, "centre_eV": -3.75, "lower_mark_eV": -5.6, "upper_mark_eV": -1.8}, "S 3p": {"electrons_per_atom": 4.6, "centre_eV": -3.02, "lower_mark_eV": -6.1, "upper_mark_eV": -1.0}}, "shares_within_0.3_eV_of_the_valence_band_top_percent": {"S 3p": 61, "Au 5d": 21, "Bi 6p": 6, "Bi 6s": 4, "the rest": 8}, "shares_within_0.3_eV_of_the_conduction_band_bottom_percent": {"Bi 6p": 58, "S 3p": 18, "Au 5d": 5, "Bi 6s": 1, "the rest": 18}, "shares_of_the_highest_filled_state_percent": {"S 3p": 65, "Au 5d": 21, "Bi 6s": 4, "Bi 6p": 3, "the rest": 6}, "shares_of_the_lowest_empty_state_percent": {"Bi 6p": 65, "S 3p": 12, "Au 5d": 4, "the rest": 19}}, "ground_state": {"method": "r²SCAN+rVV10", "program": "our DFT code", "energy_above_hull_meV_per_atom": 99, "magnetic_order": "none"}, "notes_on_the_results": {"notes": ["Part of Bi 6p lies far down, among the s bands, which pull its lower mark down to −11.4 eV, and can pull its centre too, which comes out at −4.44 eV, so neither is given as a value.", "The remaining notes are on the crystal's structure and ground state.", "Another structure of this formula, one built by analogy with a form of AgBiS₂, in space group P3_221, lies 43 meV per atom below the crystal."]}, "run_times": {"this_property": ["Our DFT code, r²SCAN+rVV10 single point with density of states (8 atoms, 112 k-points, 882-point k-mesh for the density of states): 41 s on 16 vCPUs (AMD EPYC)."]}}